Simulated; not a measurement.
{"formula": "Ti9Nb4Al11", "space_group": "Cmmm", "property": "relaxed structure and formation energy", "method": {"name": "r²SCAN", "program": "dft", "known_error": "On alloys and other crystals with few anions or none in our tests, it missed measured formation enthalpies by 0.05 eV per atom and volumes by 1.5% on average. Its competing phases and elements may have used any of our builds. Put on one zero, their energies agreed within 0.13 meV per atom in nine of ten, but about one magnetic run in fifty ended in another state."}, "notes": ["A learned potential took the relaxation's first steps, and DFT finished it. No distortion of lower symmetry was looked for, except any that an order of spins or orbitals brings, so the crystal may be unstable against one.", "The hull is built from a list of measured and predicted phases of these elements, in the same method. Most of those were relaxed by a learned potential and then loosely by DFT, which in a few left the potential's cell as it was.", "In our tests the cohesive energies of 22 transition metals missed by 0.4 eV per atom on average, and a compound carries its elements' errors in proportion.", "The states at the Fermi level are averaged over about 0.1 eV.", "A label such as Ti1 counts that element's sites, in the structure's order.", "The formation energy is relative to ω-Ti (lower in r²SCAN than its usual form), bcc Nb and fcc Al.", "Our list of phases has no other structure of this formula, so none was compared.", "r²SCAN can give a metal moments that are too large, or that the real one lacks, and can choose the wrong order."], "caution": "Some of these results are doubtful; see the notes after them.", "values": {"formation_energy_eV_per_atom": -0.365, "energy_above_hull_meV_per_atom": 59, "cohesive_energy_eV_per_atom": 4.84, "band_gap_eV": 0.0, "states_at_fermi_level_per_eV_per_atom": 0.52, "unenhanced_sommerfeld_coefficient_mJ_per_K2_per_mol_of_atoms": 1.23, "density_g_per_cm3": 4.62, "volume_Å3_per_atom": 16.46, "magnetic_order": "ferromagnetic", "kind_of_order_is_decided_in_this_method": false, "net_moment_μB_per_formula_unit": 2.19, "dimensions_of_bonding": 3, "is_polar": false, "nearest_neighbours_Å": {"Ti–Nb": 2.7, "Al–Al": 2.76, "Ti–Ti": 2.79}, "neighbours": {"Ti1": "4 Nb at 2.70 Å, 2 Ti at 2.79 Å and 4 Al at 2.90 Å", "Ti2": "4 Ti (2 at 2.79, 1 at 2.81 and 1 at 2.84 Å) and 8 Al at 2.83 to 2.90 Å [cuboctahedron]", "Ti3": "1 Nb at 2.73 Å, 3 Ti (2 at 2.79 and 1 at 2.81 Å) and 8 Al at 2.85 to 2.98 Å [cuboctahedron]", "Nb": "2 Ti at 2.70 and 2.73 Å, 3 Nb (2 at 2.79 and 1 at 2.83 Å) and 6 Al (2 at 2.82, 2 at 2.88 and 2 at 2.92 Å)", "Al1 and Al3": "4 Al at 2.79 to 2.95 Å and 8 Ti at 2.83 to 2.86 Å [cuboctahedron]", "Al2": "3 Al (2 at 2.79 and 1 at 2.95 Å), 6 Ti (2 at 2.90 and 4 at 2.98 Å) and 4 Nb at 2.92 Å", "Al4": "4 Al (2 at 2.79 and 2 at 2.81 Å), 4 Ti at 2.87 Å and 4 Nb at 2.88 Å [cuboctahedron]", "Al5": "4 Al (1 at 2.76, 2 at 2.79 and 1 at 2.81 Å), 2 Nb at 2.82 Å and 6 Ti (2 at 2.85, 2 at 2.90 and 2 at 2.94 Å) [cuboctahedron]"}, "lowest_mixture_of_other_formulas": [{"formula": "Ti5NbAl6", "space_group": "Immm", "share_of_atoms": 0.625, "formation_energy_eV_per_atom": -0.441, "structure_is_by_analogy": true}, {"formula": "TiNbAl", "space_group": "P6_3/mmc", "share_of_atoms": 0.25, "formation_energy_eV_per_atom": -0.377, "structure_is_by_analogy": true}, {"formula": "TiNbAl2", "space_group": "P4/mmm", "share_of_atoms": 0.125, "formation_energy_eV_per_atom": -0.428, "structure_is_from": "Alexandria"}], "energy_above_that_mixture_meV_per_atom": 59}, "structure": {"cell": {"a": 16.717, "b": 16.926, "c": 2.793}, "sites": [["Ti", "2a", 0, 0, 0], ["Ti", "8p", 0.085, 0.3811, 0], ["Ti", "8p", 0.2473, 0.124, 0], ["Nb", "8p", 0.0846, 0.1361, 0], ["Al", "2c", 0.5, 0, 0.5], ["Al", "4h", 0.1521, 0, 0.5], ["Al", "4h", 0.3284, 0, 0.5], ["Al", "4j", 0, 0.2594, 0.5], ["Al", "8q", 0.1678, 0.2554, 0.5]], "relaxed_in": "r²SCAN", "before_relaxation": {"source": "a calculated one from the Alexandria database", "space_group": "Cmmm", "cell": {"a": 16.847, "b": 16.848, "c": 2.798}, "sites": [["Ti", "2a", 0, 0, 0], ["Ti", "8p", 0.0852, 0.3811, 0], ["Ti", "8p", 0.2471, 0.124, 0], ["Nb", "8p", 0.0847, 0.1366, 0], ["Al", "2c", 0.5, 0, 0.5], ["Al", "4h", 0.1515, 0, 0.5], ["Al", "4h", 0.3276, 0, 0.5], ["Al", "4j", 0, 0.2599, 0.5], ["Al", "8q", 0.168, 0.2561, 0.5]]}}, "notes_on_the_results": {"notes": ["The magnetic order is undecided, since the lowest states are too close to rank with confidence."]}, "run_times": {"relaxation_and_ground_state": ["The learned potential PET-MAD, first guess at the structure, which DFT may not use (24 atoms): 14 s on 4 vCPUs (AMD EPYC).", "r²SCAN single point (24 atoms, 24 k-points, spin-polarised): 49 s on 4 vCPUs (Intel Xeon).", "r²SCAN single point, 89 runs: from 9 s (24 atoms, 117 k-points, light settings) to 3.2 min (24 atoms, 117 k-points, spin-polarised, light settings) on 16 vCPUs, summing to 86 min.", "r²SCAN relaxation (24 atoms, 112 k-points, spin-polarised, 6 steps): 35 s on 16 vCPUs (Intel Xeon).", "r²SCAN single point, 4 runs (48 atoms, spin-polarised, light settings): from 3.1 min (63 k-points) to 9.1 min (81 k-points) on 16 vCPUs (Intel Xeon), summing to 24 min.", "r²SCAN single point with band energies (24 atoms, 312 k-points, bands at 120 k-points, spin-polarised): 1.8 min on 16 vCPUs (Intel Xeon).", "Together these used 30 vCPU-hours."]}}